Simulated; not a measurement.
{"material": "amorphous Dy₀.₆Al₀.₄O₀.₉₁N₀.₃₉ on monolayer MoSe₂", "family": "amorphous insulators on monolayer channels", "design": {"channel": "MoSe2", "host": "Dy", "guest": "Al", "share": 0.4, "nitrogen": 0.3}, "what": "one periodic stack of amorphous Dy₀.₆Al₀.₄O₀.₉₁N₀.₃₉ and monolayer MoSe₂, with two interfaces", "formula": "Al23Dy34Mo12H8N23O55Se24", "method": "A stack is periodic, with one perfect trigonal prismatic sheet of 12 formula units between the two faces of a film of the insulator. The film was melted and quenched alone by the learned potential PET-MAD, with every mass set to 25 u, and four hydrogens on each face, which extra anions balance (two H₂O in an oxide). Restraints kept it within 21 Å, the anions apart, and each hydrogen on an anion near its face. That potential, with D3's dispersion, laid the sheet on the film and set the stack's height. Then r²SCAN+rVV10 relaxed its atoms for up to about eight steps at Γ, and r²SCAN at one other k-point lined up the sheet and the film's middle by the potentials at their atoms. The insulator's edges are medians over 6 cells of the glass alone, which PET-MAD quenched and r²SCAN relaxed. They are from PBE0 with 1/ε∞ of exact exchange, in one snapshot of PET-MAD's zero-point and 300 K vibrations. The sheet is cut from the 2H crystal, as r²SCAN+rVV10 relaxes that. Its edges are the free sheet's in HSE06, each moved as spin–orbit coupling moves r²SCAN's. The code is our DFT code, but for the crystal, the spin–orbit shifts and the glass's ε∞, which are VASP's.", "check_against_measurements": {"summary": "This method failed its check, against 20 barriers for holes by photoemission on MoS₂ and WS₂ of one or more layers. A change of insulator was 1.31 eV off (root mean square), where 0.5 was allowed and predicting no change gives 1.28. The values were 1.0 eV off, and the worst, one each of TiO₂ and ZnO, 2.5 eV. Three changes of channel on silica were 0.95 eV off, against 0.57. Six conduction edges by internal photoemission were from 0.4 eV too low to 1.4 eV too high. These figures are from before hydrogen was tethered to the anions in the melt. The channel's gap, which the barrier for electrons subtracts, is unchecked, as are the density, the permittivity and the bonds.", "properties": {}}, "known_limit": "Where our DFT code holds a lanthanide's 4f shell in the core, it uses pslibrary's PAW files with an added f projector. That projector was set by agreement with VASP, so a repeat in VASP isn't wholly independent.", "caveats": ["The barriers rest on the dipoles of the film's faces, which the potential and the assumed amount of hydrogen set, and the standard errors leave that out. The potential feels no long-range field, and nothing keeps a film unpolarised. So a stack's barriers are for the film's middle, between faces whose own can differ by 2 eV. An insulator that is grown on a sheet may meet it quite differently, and its screening of the sheet's gap isn't included.", "A stack has a gap if r²SCAN gives it over 0.3 eV at its one k-point. The others are averaged in, and the mean is unsound if they are the majority.", "The learned potential treated Dy as Y. DFT has Dy with its 4f shell in the core, so the edges leave out any 4f levels.", "By our own rule, a cell is partly crystallised if its cations' strongest Bragg peak is over half a perfect crystal's. Glassy ones have 0.15 to 0.4 of it, and some lie between.", "The hybrid's gaps of these glasses can miss those of real films by about 2 eV either way. Silica's is 9.9 eV against a measured 8.9 (Afanas'ev and Stesmans, 2000).", "The quick quench leaves defects in some films, such as molecules of water, or silicon with under four anions."], "this_stack": {"electron_barrier_ev": 2.385, "hole_barrier_ev": -0.075, "r2scan_gap_at_one_k_point_ev": 0.128}, "mean_of_all_stacks": {"electron_barrier_ev": 2.353, "hole_barrier_ev": -0.049, "percent_with_a_gap": 68.75}, "partly_crystallised": false, "strongest_bragg_peak_of_the_cations": 0.213, "closest_pair_across_without_hydrogen": {"atoms": "Se–O", "angstrom": 2.78}, "hydrogens_on_no_anion": 0, "oxygens_with_two_or_more_hydrogens": 0, "quench_ps": 14.4, "structure_from_learned_potential": {"lattice_angstrom": [[11.46, 0.0, 0.0], [-5.73, 9.924, 0.0], [0.0, 0.0, 26.713]], "sites_fractional": [["Mo", 0.1667, 0.6846, 0.0683], ["Se", 0.8327, 0.3522, 0.0055], ["Se", 0.8308, 0.352, 0.1297], ["Mo", 0.3306, 0.0182, 0.0665], ["Se", 0.0003, 0.6862, 0.0068], ["Se", 0.9978, 0.6832, 0.1295], ["Mo", 0.1658, 0.1861, 0.0672], ["Se", 0.8371, 0.8532, 0.0078], ["Se", 0.8315, 0.8512, 0.1301], ["Mo", 0.3317, 0.5184, 0.0671], ["Se", 0.9975, 0.1851, 0.0056], ["Se", 0.0003, 0.1866, 0.1299], ["Mo", 0.5, 0.8532, 0.0679], ["Se", 0.1648, 0.5191, 0.0058], ["Se", 0.1664, 0.518, 0.1298], ["Mo", 0.4972, 0.3544, 0.0647], ["Se", 0.1642, 0.0175, 0.0056], ["Se", 0.168, 0.0216, 0.1302], ["Mo", 0.6658, 0.6846, 0.0672], ["Se", 0.3292, 0.3526, 0.0036], ["Se", 0.3334, 0.3532, 0.1284], ["Mo", 0.8336, 0.0201, 0.0682], ["Se", 0.4999, 0.6874, 0.0059], ["Se", 0.4994, 0.6847, 0.1292], ["Mo", 0.6653, 0.1866, 0.0674], ["Se", 0.3325, 0.8504, 0.0055], ["Se", 0.3337, 0.8542, 0.1293], ["Mo", 0.83, 0.5174, 0.0675], ["Se", 0.4984, 0.1841, 0.0042], ["Se", 0.4951, 0.1889, 0.1251], ["Mo", 0.0018, 0.8536, 0.0693], ["Se", 0.6673, 0.5208, 0.0036], ["Se", 0.6619, 0.5165, 0.1286], ["Mo", 0.9989, 0.3522, 0.068], ["Se", 0.6662, 0.0209, 0.007], ["Se", 0.6661, 0.0193, 0.1294], ["O", 0.4261, 0.1827, 0.6932], ["Al", 0.8297, 0.6233, 0.4299], ["Dy", 0.1335, 0.7912, 0.775], ["Dy", 0.7517, 0.326, 0.2751], ["Dy", 0.2572, 0.97, 0.6752], ["O", 0.8611, 0.957, 0.3765], ["Dy", 0.965, 0.6835, 0.5254], ["Dy", 0.7298, 0.0411, 0.4743], ["O", 0.4167, 0.4235, 0.6931], ["O", 0.8284, 0.9217, 0.4864], ["N", 0.9955, 0.7687, 0.4435], ["Dy", 0.4124, 0.0321, 0.8254], ["O", 0.9275, 0.0416, 0.7395], ["O", 0.4853, 0.4541, 0.4764], ["N", 0.6246, 0.2097, 0.6115], ["O", 0.2811, 0.8011, 0.8254], ["O", 0.4559, 0.2426, 0.4026], ["O", 0.41, 0.6446, 0.669], ["O", 0.5636, 0.0814, 0.7756], ["O", 0.7286, 0.4061, 0.6966], ["Dy", 0.7021, 0.9953, 0.7803], ["Al", 0.7685, 0.7833, 0.5255], ["Al", 0.43, 0.7992, 0.6954], ["Al", 0.8144, 0.7161, 0.8101], ["O", 0.1979, 0.953, 0.596], ["Al", 0.845, 0.9361, 0.8877], ["Dy", 0.3173, 0.7383, 0.4318], ["O", 0.1749, 0.1277, 0.4848], ["O", 0.1318, 0.3893, 0.5698], ["O", 0.1496, 0.3224, 0.6673], ["Dy", 0.9159, 0.1698, 0.3541], ["O", 0.4624, 0.6204, 0.8793], ["Dy", 0.6175, 0.1679, 0.6964], ["Al", 0.5185, 0.751, 0.3107], ["N", 0.2676, 0.7918, 0.7053], ["N", 0.9281, 0.7577, 0.3104], ["O", 0.3312, 0.6645, 0.5669], ["O", 0.746, 0.5396, 0.8142], ["O", 0.1526, 0.3411, 0.3225], ["N", 0.7556, 0.4333, 0.4387], ["N", 0.0546, 0.5605, 0.6335], ["Al", 0.0352, 0.9349, 0.6111], ["N", 0.1705, 0.6535, 0.3736], ["O", 0.7454, 0.1628, 0.3224], ["Dy", 0.5747, 0.6363, 0.7184], ["O", 0.6945, 0.5861, 0.3869], ["O", 0.2468, 0.0204, 0.7753], ["N", 0.9865, 0.387, 0.8119], ["N", 0.6221, 0.7443, 0.5674], ["N", 0.9067, 0.2368, 0.4316], ["Dy", 0.0537, 0.0416, 0.8065], ["Dy", 0.8925, 0.617, 0.6586], ["O", 0.8919, 0.1868, 0.6203], ["O", 0.0699, 0.5673, 0.5245], ["O", 0.7564, 0.8627, 0.6625], ["Al", 0.138, 0.6111, 0.6952], ["O", 0.0196, 0.0016, 0.8952], ["Dy", 0.385, 0.685, 0.8124], ["Dy", 0.7037, 0.5892, 0.3004], ["Al", 0.7281, 0.739, 0.6161], ["N", 0.6121, 0.3595, 0.3239], ["Al", 0.065, 0.2439, 0.6121], ["O", 0.7679, 0.5185, 0.2398], ["O", 0.9956, 0.5967, 0.7332], ["O", 0.5547, 0.8724, 0.8431], ["O", 0.4892, 0.8724, 0.2844], ["O", 0.4302, 0.3576, 0.5752], ["Al", 0.8745, 0.888, 0.317], ["N", 0.6218, 0.1189, 0.4265], ["N", 0.4733, 0.1698, 0.5085], ["O", 0.9716, 0.4773, 0.2734], ["O", 0.1899, 0.7581, 0.2705], ["Dy", 0.1711, 0.5665, 0.304], ["Dy", 0.5491, 0.3708, 0.6419], ["O", 0.5547, 0.9576, 0.6723], ["O", 0.0884, 0.1079, 0.5982], ["O", 0.7131, 0.9, 0.9273], ["O", 0.175, 0.2443, 0.78], ["N", 0.689, 0.7849, 0.2922], ["O", 0.4698, 0.7089, 0.4832], ["O", 0.4121, 0.4696, 0.3787], ["N", 0.8894, 0.7966, 0.5785], ["Dy", 0.0063, 0.9723, 0.4374], ["O", 0.7515, 0.6437, 0.4893], ["Al", 0.154, 0.178, 0.3164], ["N", 0.3408, 0.9317, 0.4167], ["Dy", 0.2877, 0.1396, 0.5492], ["Dy", 0.8431, 0.3472, 0.5928], ["O", 0.9861, 0.8211, 0.8137], ["O", 0.7375, 0.758, 0.8599], ["N", 0.5797, 0.1561, 0.2271], ["N", 0.7767, 0.2555, 0.5174], ["Dy", 0.5521, 0.4908, 0.854], ["Dy", 0.1616, 0.8362, 0.3564], ["O", 0.8095, 0.2219, 0.7395], ["N", 0.4472, 0.2587, 0.8397], ["Dy", 0.3769, 0.5012, 0.535], ["Dy", 0.3667, 0.2772, 0.7589], ["Dy", 0.8269, 0.4231, 0.7702], ["Dy", 0.0389, 0.3756, 0.4882], ["Al", 0.3342, 0.4303, 0.3213], ["Dy", 0.6269, 0.4059, 0.5143], ["N", 0.3705, 0.0399, 0.316], ["Al", 0.5897, 0.1355, 0.5461], ["Al", 0.2928, 0.4737, 0.685], ["O", 0.4738, 0.516, 0.7864], ["Dy", 0.9783, 0.6623, 0.2463], ["N", 0.9939, 0.0592, 0.2879], ["O", 0.5052, 0.777, 0.3771], ["Al", 0.1575, 0.5651, 0.58], ["O", 0.2393, 0.4303, 0.4713], ["Al", 0.4954, 0.7877, 0.5431], ["O", 0.7786, 0.7622, 0.7514], ["Dy", 0.0258, 0.2772, 0.7395], ["O", 0.1449, 0.1324, 0.3797], ["O", 0.5218, 0.789, 0.7491], ["N", 0.5832, 0.9702, 0.5438], ["Dy", 0.3776, 0.9449, 0.2478], ["Dy", 0.2957, 0.2944, 0.4319], ["Al", 0.4375, 0.2163, 0.3294], ["Dy", 0.5374, 0.0059, 0.3543], ["O", 0.8627, 0.0341, 0.8351], ["Al", 0.597, 0.7837, 0.8864], ["Al", 0.6246, 0.3937, 0.3902], ["Al", 0.7691, 0.2802, 0.4449], ["Al", 0.4562, 0.0986, 0.4441], ["O", 0.7917, 0.5079, 0.5766], ["Al", 0.8855, 0.8922, 0.7072], ["O", 0.331, 0.2765, 0.3023], ["O", 0.6833, 0.599, 0.6545], ["Dy", 0.7028, 0.9962, 0.6147], ["Dy", 0.5519, 0.6357, 0.4247], ["O", 0.3879, 0.5849, 0.2921], ["N", 0.0192, 0.869, 0.6786], ["O", 0.1959, 0.5117, 0.7294], ["H", 0.693, 0.8073, 0.2548], ["H", 0.5485, 0.2171, 0.2114], ["H", 0.9815, 0.0717, 0.2509], ["H", 0.6256, 0.137, 0.198], ["H", 0.9448, 0.3111, 0.8379], ["H", 0.3636, 0.2306, 0.8623], ["H", 0.0677, 0.4624, 0.8299], ["H", 0.0604, 0.976, 0.9213]]}, "structure_after_r2scan": {"lattice_angstrom": [[11.46, 0.0, 0.0], [-5.73, 9.924, 0.0], [0.0, 0.0, 26.713]], "sites_fractional": [["Mo", 0.2049, 0.752, 0.0717], ["Se", 0.8725, 0.4211, 0.0089], ["Se", 0.8716, 0.4194, 0.1335], ["Mo", 0.3722, 0.0879, 0.0709], ["Se", 0.0387, 0.7546, 0.0104], ["Se", 0.0379, 0.7509, 0.1351], ["Mo", 0.2062, 0.2541, 0.0712], ["Se", 0.8771, 0.9211, 0.0108], ["Se", 0.8717, 0.9208, 0.1344], ["Mo", 0.3714, 0.5874, 0.0713], ["Se", 0.0393, 0.2538, 0.0089], ["Se", 0.0399, 0.2546, 0.1335], ["Mo", 0.5396, 0.9208, 0.0712], ["Se", 0.2052, 0.5875, 0.0088], ["Se", 0.2052, 0.5858, 0.1341], ["Mo", 0.5393, 0.4236, 0.0694], ["Se", 0.2044, 0.0858, 0.0096], ["Se", 0.2087, 0.09, 0.1346], ["Mo", 0.7064, 0.7549, 0.071], ["Se", 0.3704, 0.4213, 0.0082], ["Se", 0.3736, 0.4216, 0.133], ["Mo", 0.8736, 0.0874, 0.0712], ["Se", 0.5382, 0.7536, 0.0096], ["Se", 0.5391, 0.7538, 0.1336], ["Mo", 0.706, 0.2543, 0.0706], ["Se", 0.3716, 0.9196, 0.0092], ["Se", 0.3713, 0.92, 0.1328], ["Mo", 0.8704, 0.586, 0.0715], ["Se", 0.5388, 0.2539, 0.008], ["Se", 0.5399, 0.2596, 0.1308], ["Mo", 0.0409, 0.9212, 0.0735], ["Se", 0.7074, 0.59, 0.0079], ["Se", 0.7034, 0.5872, 0.1331], ["Mo", 0.039, 0.4208, 0.0711], ["Se", 0.7066, 0.0867, 0.0087], ["Se", 0.7075, 0.0881, 0.1328], ["O", 0.4268, 0.1795, 0.6925], ["Al", 0.807, 0.6012, 0.4286], ["Dy", 0.1359, 0.7813, 0.7735], ["Dy", 0.7192, 0.2865, 0.2754], ["Dy", 0.2543, 0.9645, 0.6758], ["O", 0.8401, 0.9289, 0.3765], ["Dy", 0.9499, 0.666, 0.5233], ["Dy", 0.7266, 0.0365, 0.4775], ["O", 0.4162, 0.4196, 0.6913], ["O", 0.8209, 0.9122, 0.488], ["N", 0.9737, 0.7478, 0.4393], ["Dy", 0.4108, 0.0295, 0.8224], ["O", 0.9229, 0.033, 0.7374], ["O", 0.4672, 0.4247, 0.4734], ["N", 0.6174, 0.2064, 0.6093], ["O", 0.288, 0.7991, 0.8237], ["O", 0.4352, 0.2134, 0.4027], ["O", 0.4114, 0.6412, 0.6676], ["O", 0.5631, 0.0755, 0.7739], ["O", 0.7285, 0.3993, 0.6952], ["Dy", 0.7051, 0.992, 0.7772], ["Al", 0.7579, 0.7697, 0.5248], ["Al", 0.4292, 0.7944, 0.6941], ["Al", 0.8185, 0.7112, 0.8091], ["O", 0.1969, 0.9475, 0.5968], ["Al", 0.8525, 0.9383, 0.8855], ["Dy", 0.3163, 0.7164, 0.4386], ["O", 0.1626, 0.1099, 0.4843], ["O", 0.1269, 0.3781, 0.5626], ["O", 0.1521, 0.3172, 0.6603], ["Dy", 0.8917, 0.1385, 0.3523], ["O", 0.473, 0.6173, 0.8807], ["Dy", 0.6173, 0.1624, 0.6936], ["Al", 0.4862, 0.7127, 0.3105], ["N", 0.265, 0.784, 0.7029], ["N", 0.897, 0.7179, 0.3106], ["O", 0.3244, 0.6474, 0.5637], ["O", 0.7473, 0.5341, 0.8129], ["O", 0.1301, 0.3034, 0.325], ["N", 0.7363, 0.4124, 0.4371], ["N", 0.0502, 0.5483, 0.6301], ["Al", 0.0317, 0.9244, 0.6102], ["N", 0.1357, 0.5967, 0.394], ["O", 0.7183, 0.1227, 0.3197], ["Dy", 0.5744, 0.6326, 0.7158], ["O", 0.6745, 0.5616, 0.3846], ["O", 0.247, 0.0112, 0.7715], ["N", 0.9948, 0.3825, 0.8049], ["N", 0.6238, 0.7429, 0.5699], ["N", 0.8949, 0.226, 0.4277], ["Dy", 0.0524, 0.0355, 0.8021], ["Dy", 0.8893, 0.6028, 0.6557], ["O", 0.8872, 0.1773, 0.6176], ["O", 0.0674, 0.565, 0.5214], ["O", 0.7518, 0.8492, 0.6631], ["Al", 0.1363, 0.6031, 0.6913], ["O", 0.0271, 0.9974, 0.8922], ["Dy", 0.3962, 0.686, 0.8131], ["Dy", 0.6782, 0.5561, 0.2982], ["Al", 0.7295, 0.73, 0.6158], ["N", 0.5895, 0.3279, 0.3238], ["Al", 0.0603, 0.2355, 0.6061], ["O", 0.749, 0.4827, 0.2386], ["O", 0.9943, 0.5887, 0.7304], ["O", 0.5662, 0.8668, 0.8421], ["O", 0.4662, 0.8398, 0.2838], ["O", 0.4245, 0.3468, 0.5732], ["Al", 0.8483, 0.852, 0.3181], ["N", 0.6047, 0.0923, 0.4258], ["N", 0.4583, 0.1493, 0.5079], ["O", 0.9406, 0.4362, 0.2849], ["O", 0.1618, 0.7112, 0.288], ["Dy", 0.1358, 0.5187, 0.3197], ["Dy", 0.5462, 0.3623, 0.6396], ["O", 0.5569, 0.9522, 0.6714], ["O", 0.0779, 0.0944, 0.5953], ["O", 0.7239, 0.9017, 0.9274], ["O", 0.1727, 0.2356, 0.7731], ["N", 0.6603, 0.7506, 0.2935], ["O", 0.4734, 0.6907, 0.4848], ["O", 0.4021, 0.4358, 0.3732], ["N", 0.8868, 0.7847, 0.577], ["Dy", 0.9884, 0.9529, 0.4377], ["O", 0.7326, 0.6266, 0.4881], ["Al", 0.131, 0.1392, 0.3167], ["N", 0.3175, 0.9003, 0.4211], ["Dy", 0.2788, 0.128, 0.5486], ["Dy", 0.8363, 0.3328, 0.5865], ["O", 0.9905, 0.8157, 0.8116], ["O", 0.7483, 0.7585, 0.86], ["N", 0.527, 0.1156, 0.2293], ["N", 0.7544, 0.2381, 0.5143], ["Dy", 0.5538, 0.4854, 0.8509], ["Dy", 0.1284, 0.7872, 0.3706], ["O", 0.8071, 0.213, 0.7371], ["N", 0.4443, 0.2549, 0.8367], ["Dy", 0.3591, 0.4792, 0.5312], ["Dy", 0.3672, 0.2746, 0.7558], ["Dy", 0.8281, 0.416, 0.7674], ["Dy", 0.047, 0.4079, 0.4656], ["Al", 0.3119, 0.3937, 0.3182], ["Dy", 0.6133, 0.3832, 0.5136], ["N", 0.3515, 0.0048, 0.3223], ["Al", 0.5751, 0.1185, 0.5465], ["Al", 0.2925, 0.4683, 0.6806], ["O", 0.4749, 0.5152, 0.785], ["Dy", 0.9593, 0.6224, 0.2535], ["N", 0.9707, 0.0215, 0.288], ["O", 0.4719, 0.7391, 0.3772], ["Al", 0.1492, 0.5494, 0.5756], ["O", 0.2394, 0.4275, 0.4626], ["Al", 0.4917, 0.7724, 0.544], ["O", 0.7763, 0.7566, 0.7519], ["Dy", 0.0236, 0.2688, 0.7319], ["O", 0.1288, 0.0975, 0.3795], ["O", 0.5219, 0.7856, 0.7479], ["N", 0.5726, 0.9551, 0.5445], ["Dy", 0.3374, 0.8996, 0.2555], ["Dy", 0.2776, 0.2678, 0.4297], ["Al", 0.4156, 0.1835, 0.3315], ["Dy", 0.5211, 0.9724, 0.3553], ["O", 0.8686, 0.0356, 0.8333], ["Al", 0.6087, 0.7803, 0.8866], ["Al", 0.6015, 0.3697, 0.3898], ["Al", 0.7508, 0.2602, 0.4426], ["Al", 0.4393, 0.0726, 0.4447], ["O", 0.7879, 0.4972, 0.5731], ["Al", 0.8828, 0.8819, 0.7066], ["O", 0.3066, 0.238, 0.3002], ["O", 0.6816, 0.5882, 0.6531], ["Dy", 0.7002, 0.9799, 0.6134], ["Dy", 0.5298, 0.6029, 0.4227], ["O", 0.3509, 0.5491, 0.2926], ["N", 0.0171, 0.8609, 0.678], ["O", 0.1914, 0.5011, 0.7239], ["H", 0.6663, 0.7872, 0.258], ["H", 0.4893, 0.1755, 0.2181], ["H", 0.9606, 0.0328, 0.2508], ["H", 0.5673, 0.1011, 0.1974], ["H", 0.9594, 0.3107, 0.8323], ["H", 0.3628, 0.2257, 0.8605], ["H", 0.0835, 0.4579, 0.8185], ["H", 0.0593, 0.9456, 0.9095]]}, "definitions": "The barrier for holes is the channel's valence edge less the insulator's, and that for electrons is the insulator's conduction edge less the channel's. By our own rule, the glass's valence edge passes over one filled level for every 20 anions, which in oxides usually puts it 0.2 to 0.7 eV under the highest, and with nitrogen can put it further. Its conduction edge passes over up to as many empty levels that are spread over fewer than ten atoms.", "run_times": ["r²SCAN and HSE06 on the channel in our DFT code, 2 runs (3 to 12 atoms): 10 to 58 s each on 16 vCPUs (AMD EPYC).", "melt, quench and vibrations of the glass with PET-MAD, 6 runs (108 atoms): 2,510 to 3,052 s each on 4 vCPUs (AMD EPYC).", "r²SCAN relaxation of the glass in our DFT code, 6 runs (108 atoms): 122 to 283 s each on 16 vCPUs (AMD EPYC).", "levels of the glass in our DFT code, once with HSE06 and twice with dielectric-dependent PBE0, 6 runs (108 atoms): 215 to 711 s each on 16 vCPUs (AMD EPYC, Intel Xeon).", "melt and quench of the film with PET-MAD, 16 runs (143 atoms): 2,087 to 2,747 s each on 4 vCPUs (AMD EPYC).", "relaxation of the sheet on the film with PET-MAD and D3, 16 runs (179 atoms): 453 to 645 s each on 4 vCPUs (AMD EPYC).", "r²SCAN+rVV10 relaxation of the stack in our DFT code, 16 runs (179 atoms): 103 to 230 s each on 16 vCPUs (AMD EPYC, Intel Xeon)."]}